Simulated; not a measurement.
{"formula": "CoGa2O4", "space_group": "Imma", "property": "cell", "units": {"volume": "Å³ per atom", "a": "Å", "b": "Å", "c": "Å"}, "notes": ["A calculated cell leaves out zero-point and thermal expansion, unless its method names them.", "The starting structure is a calculated one from the Alexandria database, with 14 atoms in the primitive cell.", "The real crystal is a cubic spinel with somewhat over half its Co on octahedral sites, mixed with Ga, and the rest on tetrahedral ones. This is an ordered model with all of it on octahedral sites, in Imma, whose a and b axes lie at 45° to the cube's.", "The ground states with a U are in r²SCAN+U (U = 2.3 eV on Co) and PBE+U (U = 3.32 eV on Co).", "Each ground state has the lowest of a few collinear magnetic orders, which needn't be the real crystal's.", "A method without structure_from relaxed the crystal itself. Its time sums all of its runs on this crystal, with any search of magnetic orders. A method with structure_from starts from that ground state, whose runs its time leaves out, and so does one with relaxed_again_from, which then relaxes the crystal by its own method. Runs on elements and free atoms, which many crystals share, are mostly left out too. Machines differ, so like runs' times can differ severalfold. K-points are counted before symmetry."], "notes_on_several_methods": [{"methods": ["LDA", "AM05", "BLYP", "PBE", "PBEsol", "revPBE", "RPBE", "BEEF-vdW", "optB86b-vdW", "optB88-vdW", "PBE+D3", "rev-vdW-DF2", "revPBE+D3", "rVV10", "vdW-DF-cx", "vdW-DF2", "vdW-DF3-opt2"], "note": "The ground state's runs didn't search the filling of the open d or f shell, so a state of lower energy, perhaps with a gap, may have been missed."}], "calculated": {"the local density approximation": [{"method": "LDA", "program": "our DFT code", "values": {"volume": 9.81, "a": 5.601, "b": 5.905, "c": 8.303}, "magnetic_order": "antiferromagnetic", "vCPU_hours": 1.4, "longest_run": "Our DFT code, LDA single point with band energies (28 atoms, 336 k-points, bands at 170 k-points, spin-polarised): 66 s on 16 vCPUs (AMD EPYC)"}], "GGAs": [{"method": "AM05", "program": "VASP 6.6.1", "values": {"volume": 10.16}, "magnetic_order": "antiferromagnetic", "notes_on_the_results": {"notes": ["Its relaxed structure has space group Imm2."]}}, {"method": "BLYP", "program": "our DFT code", "values": {"volume": 10.9, "a": 5.871, "b": 6.067, "c": 8.572}, "magnetic_order": "antiferromagnetic", "vCPU_hours": 5.8, "longest_run": "Our DFT code, BLYP relaxation (28 atoms, 120 k-points, spin-polarised, 5 steps): 5.5 min on 16 vCPUs (Intel Xeon)"}, {"method": "PBE", "program": "VASP 6.6.1", "values": {"volume": 10.62, "a": 5.838, "b": 6.007, "c": 8.482}, "magnetic_order": "antiferromagnetic"}, {"method": "PBE", "program": "our DFT code", "values": {"volume": 10.57, "a": 5.792, "b": 6.012, "c": 8.497}, "magnetic_order": "antiferromagnetic", "vCPU_hours": 6.0, "longest_run": "Our DFT code, PBE relaxation (28 atoms, 147 k-points, spin-polarised, 8 steps): 5.1 min on 16 vCPUs (AMD EPYC)"}, {"method": "PBEsol", "program": "our DFT code", "values": {"volume": 10.12}, "magnetic_order": "antiferromagnetic", "vCPU_hours": 7.5, "longest_run": "Our DFT code, PBEsol relaxation (28 atoms, 150 k-points, spin-polarised, 12 steps): 10 min on 16 vCPUs (AMD EPYC)", "notes_on_the_results": {"notes": ["Its relaxed structure has space group Imm2."]}}, {"method": "PBEsol", "program": "VASP 6.6.1", "values": {"volume": 10.15}, "magnetic_order": "antiferromagnetic", "notes_on_the_results": {"notes": ["Its relaxed structure has space group Imm2."]}}, {"method": "revPBE", "program": "our DFT code", "values": {"volume": 10.79, "a": 5.846, "b": 6.049, "c": 8.547}, "magnetic_order": "antiferromagnetic", "vCPU_hours": 19, "longest_run": "Our DFT code, revPBE relaxation (28 atoms, 288 k-points, spin-polarised, 8 steps): 11 min on 16 vCPUs (AMD EPYC)"}, {"method": "RPBE", "program": "our DFT code", "values": {"volume": 10.88, "a": 5.867, "b": 6.064, "c": 8.567}, "magnetic_order": "antiferromagnetic", "vCPU_hours": 9.1, "longest_run": "Our DFT code, RPBE relaxation (28 atoms, 120 k-points, spin-polarised, 7 steps): 7.4 min on 16 vCPUs (AMD EPYC)"}], "GGAs with dispersion forces": [{"method": "BEEF-vdW", "program": "VASP 6.6.1", "values": {"volume": 10.75, "a": 5.848, "b": 6.039, "c": 8.522}, "magnetic_order": "antiferromagnetic"}, {"method": "optB86b-vdW", "program": "VASP 6.6.1", "values": {"volume": 10.35, "a": 5.728, "b": 5.98, "c": 8.462}, "magnetic_order": "antiferromagnetic"}, {"method": "optB88-vdW", "program": "VASP 6.6.1", "values": {"volume": 10.47, "a": 5.758, "b": 6, "c": 8.484}, "magnetic_order": "antiferromagnetic"}, {"method": "PBE+D3", "program": "our DFT code", "caution": "Some of these results are doubtful; see the notes after them.", "values": {"volume": 10.39, "a": 5.752, "b": 5.98, "c": 8.454}, "magnetic_order": "antiferromagnetic", "vCPU_hours": 7.4, "longest_run": "Our DFT code, PBE+D3 relaxation (28 atoms, 150 k-points, spin-polarised, 8 steps): 5.5 min on 16 vCPUs (AMD EPYC)", "notes_on_the_results": {"notes": ["D3's coefficients change steeply with this crystal's size, which may have given it a false cell, energy, modulus or magnetic order."]}}, {"method": "rev-vdW-DF2", "program": "VASP 6.6.1", "values": {"volume": 10.39, "a": 5.742, "b": 5.986, "c": 8.465}, "magnetic_order": "antiferromagnetic"}, {"method": "revPBE+D3", "program": "our DFT code", "caution": "Some of these results are doubtful; see the notes after them.", "values": {"volume": 10.42, "a": 5.765, "b": 5.985, "c": 8.46}, "magnetic_order": "antiferromagnetic", "vCPU_hours": 9.7, "longest_run": "Our DFT code, revPBE+D3 relaxation (28 atoms, 150 k-points, spin-polarised, 10 steps): 9.8 min on 16 vCPUs (AMD EPYC)", "notes_on_the_results": {"notes": ["D3's coefficients change steeply with this crystal's size, which may have given it a false cell, energy, modulus or magnetic order."]}}, {"method": "rVV10", "program": "VASP 6.6.1", "values": {"volume": 10.77, "a": 5.868, "b": 6.032, "c": 8.516}, "magnetic_order": "antiferromagnetic"}, {"method": "vdW-DF-cx", "program": "VASP 6.6.1", "values": {"volume": 10.24, "a": 5.702, "b": 5.963, "c": 8.435}, "magnetic_order": "antiferromagnetic"}, {"method": "vdW-DF2", "program": "VASP 6.6.1", "values": {"volume": 11.23, "a": 5.963, "b": 6.114, "c": 8.628}, "magnetic_order": "antiferromagnetic"}, {"method": "vdW-DF3-opt2", "program": "VASP 6.6.1", "values": {"volume": 10.35, "a": 5.729, "b": 5.979, "c": 8.457}, "magnetic_order": "antiferromagnetic"}], "meta-GGAs": [{"method": "LAK", "program": "VASP 6.6.1", "values": {"volume": 10.55, "a": 5.837, "b": 5.983, "c": 8.456}, "magnetic_order": "antiferromagnetic"}, {"method": "MS2", "program": "VASP 6.6.1", "values": {"volume": 10.29, "a": 5.773, "b": 5.957, "c": 8.377}, "magnetic_order": "antiferromagnetic"}, {"method": "revTPSS", "program": "VASP 6.6.1", "values": {"volume": 10.41, "a": 5.793, "b": 5.982, "c": 8.41}, "magnetic_order": "antiferromagnetic"}, {"method": "r²SCAN", "program": "our DFT code", "values": {"volume": 10.21, "a": 5.771, "b": 5.925, "c": 8.363}, "magnetic_order": "antiferromagnetic", "vCPU_hours": 3.8, "longest_run": "Our DFT code, r²SCAN relaxation (28 atoms, 300 k-points, spin-polarised, 6 steps): 4.5 min on 16 vCPUs (AMD EPYC)"}, {"method": "r²SCAN", "program": "VASP 6.6.1", "values": {"volume": 10.26, "a": 5.783, "b": 5.934, "c": 8.371}, "magnetic_order": "antiferromagnetic"}, {"method": "r²SCAN+D3", "program": "our DFT code", "values": {"volume": 10.14, "a": 5.755, "b": 5.911, "c": 8.344}, "magnetic_order": "antiferromagnetic", "vCPU_hours": 3.0, "longest_run": "Our DFT code, r²SCAN+D3 relaxation (28 atoms, 300 k-points, spin-polarised, 6 steps): 4.4 min on 16 vCPUs (AMD EPYC)"}, {"method": "r²SCAN+D4", "program": "our DFT code", "values": {"volume": 10.17, "a": 5.763, "b": 5.912, "c": 8.356}, "magnetic_order": "antiferromagnetic", "vCPU_hours": 3.6, "longest_run": "Our DFT code, r²SCAN+D4 relaxation (28 atoms, 300 k-points, spin-polarised, 9 steps): 5.6 min on 16 vCPUs (AMD EPYC)"}, {"method": "r²SCAN+rVV10", "program": "our DFT code", "values": {"volume": 10.14, "a": 5.755, "b": 5.911, "c": 8.344}, "magnetic_order": "antiferromagnetic", "vCPU_hours": 9.9, "longest_run": "Our DFT code, r²SCAN+rVV10 relaxation (28 atoms, 64 k-points, spin-polarised, 10 steps): 9.3 min on 32 vCPUs (AMD EPYC)"}], "functionals with a Hubbard U": [{"method": "PBE+U", "program": "our DFT code", "values": {"volume": 10.67, "a": 5.871, "b": 6.017, "c": 8.46}, "magnetic_order": "antiferromagnetic", "vCPU_hours": 1.6, "longest_run": "Our DFT code, PBE+U search for the lowest filling of the orbitals (14 atoms, 16 k-points, spin-polarised, light settings): 77 s on 4 vCPUs (AMD EPYC)"}, {"method": "r²SCAN+U", "program": "our DFT code", "values": {"volume": 10.26, "a": 5.794, "b": 5.935, "c": 8.356}, "magnetic_order": "antiferromagnetic", "vCPU_hours": 2.2, "longest_run": "Our DFT code, r²SCAN+U relaxation (14 atoms, 4×4×4 k-mesh, spin-polarised, 9 steps): 2.5 min on 16 vCPUs (Intel Xeon)"}], "hybrid functionals": [{"method": "B3LYP", "program": "our DFT code", "values": {"volume": 10.51, "a": 5.845, "b": 5.979, "c": 8.423}, "magnetic_order": "antiferromagnetic", "vCPU_hours": 17, "longest_run": "Our DFT code, B3LYP relaxation (28 atoms, 32 k-points, spin-polarised, 6 steps): 22 min on 16 vCPUs (AMD EPYC)"}, {"method": "HSE06", "program": "our DFT code", "values": {"volume": 10.24, "a": 5.791, "b": 5.929, "c": 8.35}, "magnetic_order": "antiferromagnetic", "vCPU_hours": 15, "longest_run": "Our DFT code, HSE06 relaxation (28 atoms, 32 k-points, spin-polarised, 5 steps): 16 min on 16 vCPUs (AMD EPYC)"}, {"method": "HSE06+D3", "program": "our DFT code", "values": {"volume": 10.05, "a": 5.752, "b": 5.893, "c": 8.303}, "magnetic_order": "antiferromagnetic", "vCPU_hours": 28, "longest_run": "Our DFT code, HSE06+D3 relaxation (28 atoms, 32 k-points, spin-polarised, 5 steps): 25 min on 16 vCPUs (Intel Xeon)"}, {"method": "HSEsol", "program": "our DFT code", "values": {"volume": 9.97, "a": 5.737, "b": 5.876, "c": 8.282}, "magnetic_order": "antiferromagnetic", "vCPU_hours": 18, "longest_run": "Our DFT code, HSEsol relaxation (28 atoms, 32 k-points, spin-polarised, 5 steps): 16 min on 16 vCPUs (AMD EPYC)"}, {"method": "PBE0", "program": "our DFT code", "values": {"volume": 10.23, "a": 5.79, "b": 5.928, "c": 8.348}, "magnetic_order": "antiferromagnetic", "vCPU_hours": 18, "longest_run": "Our DFT code, PBE0 relaxation (28 atoms, 32 k-points, spin-polarised, 5 steps): 19 min on 16 vCPUs (AMD EPYC)"}, {"method": "r²SCAN0", "program": "our DFT code", "values": {"volume": 10.04, "a": 5.754, "b": 5.887, "c": 8.296}, "magnetic_order": "antiferromagnetic", "vCPU_hours": 18, "longest_run": "Our DFT code, r²SCAN0 relaxation (28 atoms, 32 k-points, spin-polarised, 5 steps): 23 min on 16 vCPUs (AMD EPYC)"}, {"method": "r²SCANh", "program": "our DFT code", "values": {"volume": 10.14, "a": 5.765, "b": 5.909, "c": 8.334}, "magnetic_order": "antiferromagnetic", "vCPU_hours": 16, "longest_run": "Our DFT code, r²SCANh relaxation (28 atoms, 32 k-points, spin-polarised, 6 steps): 16 min on 16 vCPUs (AMD EPYC)"}]}, "without_a_value": [{"methods": ["r²SCAN in ABINIT"], "why": "It gave no result. It was stopped before it finished."}, {"methods": ["SCAN in VASP"], "why": "Our set-up doesn't run it."}, {"methods": ["r²SCAN-L in VASP"], "why": "Our set-up doesn't run it."}, {"methods": ["OFR2 in VASP"], "why": "Our set-up doesn't run it."}]}